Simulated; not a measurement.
{"formula": "Sr3Rh", "space_group": "Cmcm", "property": "optical response and colour of a metal", "method": {"name": "r²SCAN+rVV10", "program": "dft", "known_error": "In our tests on 21 metals, its reflectance near 633 nm missed the measured one by 4 percentage points in the median, but by 19 to 28 in copper, TiN and AuAl₂, and in an earlier test by 38 in VN."}, "notes": ["The spectrum is that of independent particles, without local fields or spin–orbit coupling. The free electrons' damping isn't calculated, but taken as 0.1 eV. The transitions between bands are smeared by 0.1 eV, and their lifetimes, which would smooth peaks and dips, are left out.", "A reflectance is a flat surface's at normal incidence, and the colour is that of its mirror reflection in daylight. They and ε are means over polarisations. The film is free-standing and has that mean ε, and the sunlight is AM1.5G. The sphere is far smaller than the wavelength, and a value for a range is a mean over photon energy.", "Local fields would change ε most for light polarised perpendicular to its layers.", "The lowest plasmon is taken as the first energy at which ε₁ rises through zero with an ε₂ under 2, or under 5 if that zero is sharp. The strongest peak of energy loss can lie far higher."], "structure": {"cell": {"a": 4.236, "b": 13.753, "c": 10.06}, "sites": [["Sr", "4c", 0, 0.0897, 0.25], ["Sr", "8f", 0, 0.3485, 0.073], ["Rh", "4c", 0, 0.7432, 0.25]], "relaxed_in": "r²SCAN+rVV10", "starting_structure": "a calculated one from the Open Quantum Materials Database"}, "values": {"unscreened_plasma_energy_of_free_electrons_eV": 2.66, "least_unscreened_plasma_energy_over_polarisations_eV": 2.27, "polarisation_of_plasmon_and_onset": "along a", "lowest_plasmon_eV": 5.98, "interband_onset_eV": null, "reflectance_percent": {"450 nm": 50, "550 nm": 49, "633 nm": 54, "650 nm": 54}, "permittivity_at_633_nm": {"ε1": -4.3, "ε2": 12}, "interband_ε2": {"0.5 eV": 35, "0.75 eV": 32, "1 eV": 23, "1.25 eV": 17, "1.5 eV": 17, "2 eV": 11, "3 eV": 6.3, "5 eV": 1.9}, "plasmonic_quality_−ε1/ε2_at_633_nm": 0.36, "colour_CIELAB": {"L*": 76, "a*": 3, "b*": 0, "C*": 3}, "sunlight_absorbed_by_an_opaque_piece_percent": 46, "daylight_through_a_10_nm_film_percent": 39, "width_of_hyperbolic_range_eV": 0.0, "absorption_of_a_small_sphere_in_water_um2_per_um3": {"400 to 700 nm": 30, "700 to 1350 nm": 7.9}, "mean_interband_ε2_from_800_to_2500_nm": 24}, "ground_state": {"method": "r²SCAN+rVV10", "program": "dft", "energy_above_hull_meV_per_atom": 11, "magnetic_order": "none"}, "notes_on_the_results": {"notes": ["The free electrons' plasma energy is 2.66 eV (3.1 along a, 2.5 along b and 2.3 along c). The plasmon is given for light polarised along a, where the crystal conducts best. That polarisation's ε₁ first rises through zero at 1.28 eV, but with an ε₂ of 13 that is too damped to count as a plasmon. The lowest zero that is sharp, or has little loss, is the plasmon at 5.98 eV. By axis, the lowest plasmons are: 5.98 eV (a zero at 1.28 eV is too damped) along a, 5.86 eV (a zero at 0.66 eV is too damped) along b and 6.15 eV (a zero at 0.32 eV is too damped) along c.", "Up to 8 eV, the mean ε₂ of the transitions between bands has a local peak of 1.9 at 7.3 eV. For light polarised along a, the ε₂ of the transitions between bands is already over 1 at 0.3 eV, the lowest energy that is looked at, so no onset is given. A clear window, in which it stays under 1 just above the plasmon, is looked for only where the plasmon lies under 5 eV.", "At 633 nm, by axis, ε is −1.3 + 11i along a, −4.9 + 11i along b and −6.6 + 14i along c. Depending on the polarisation, it reflects 46% along a, 55% along b and 59% along c, a contrast of 13 points.", "Between 0.5 and 5 eV, a small sphere of it in water absorbs with its most prominent peak at 4.80 eV, where its cross-section for each volume is 122 μm² per μm³ and ε is −2.0 + 2.4i for the polarisation that absorbs most. The sphere's plasmon needs ε₁ near −3.5 and a small ε₂.", "From 0.60 eV to 1.64 eV, ε₁ is negative for one polarisation and positive for another, and that is the widest of several such stretches. But to count as hyperbolic it has to be larger in size than ε₂ in both, and no such range is 0.05 eV wide. Within that stretch it comes nearest at 0.76 eV, where ε is −7.0 + 29i along a, −2.6 + 43i along b and 5.4 + 28i along c."]}, "run_times": {"this_property": ["r²SCAN+rVV10 single point with independent-particle optics (8 atoms, 240 k-points, 118 empty bands, k·p interpolation between the k-points): 32 min on 4 vCPUs (AMD EPYC)."]}}